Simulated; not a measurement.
{"formula": "Cs2KPaSe4", "space_group": "P2/m", "property": "band gap under pressure", "method": {"name": "r²SCAN+rVV10, from cells of slightly less and more volume with the shape and atoms relaxed, at 0 K", "program": "dft", "known_error": "In our tests of r²SCAN on nine mostly stiff crystals without moments, the gap's dE/d ln V was on average 1.0 eV from the measured one and its dE/dP 7 meV per GPa, though a soft crystal's error per GPa can be many times that."}, "notes": ["The slopes leave out spin–orbit coupling, which can change them.", "The remaining notes are on the crystal's structure and ground state.", "Few compounds of Pa have been made, so a missing competing phase is likelier than usual.", "The gap in r²SCAN+rVV10 is typically 20 to 30% too narrow, by our tests.", "With spin–orbit coupling a gap in r²SCAN+rVV10 is usually too narrow, so it needn't be nearer the real one than the gap without."], "caution": "Some of these results are doubtful; see the notes after them.", "values": {"gap_slope_with_pressure_meV_per_GPa": 23.6, "gap_slope_with_log_volume_eV": -0.64, "least_direct_gap_slope_with_log_volume_eV": -0.59, "hydrostatic_bulk_modulus_GPa": 26.9}, "structure": {"cell": {"a": 7.917, "b": 4.377, "c": 8.568, "beta": 106.81}, "sites": [["Cs", "1a", 0, 0, 0], ["Cs", "1e", 0.5, 0.5, 0], ["K", "1f", 0, 0.5, 0.5], ["Pa", "1g", 0.5, 0, 0.5], ["Se", "2m", 0.2839, 0, 0.6907], ["Se", "2n", 0.3032, 0.5, 0.3151]], "relaxed_in": "r²SCAN+rVV10", "starting_structure": "a calculated one from the Alexandria database"}, "ground_state": {"method": "r²SCAN+rVV10", "program": "dft", "energy_above_hull_meV_per_atom": 0, "band_gap_eV": 1.39, "band_gap_with_spin_orbit_eV": 1.12, "magnetic_order": "none"}, "notes_on_the_results": {"notes": ["With 2% less and more volume (steps of 0.02 in ln V), and the shape and atoms relaxed, the pressure changes by +0.57 and −0.51 GPa, which is a bulk modulus of 26.9 GPa. Each 1% of volume changes a by 0.48%, b by 0.29% and c by 0.28%, and the angles too.", "The r²SCAN+rVV10 gap changes by +10 meV when squeezed and by −15 meV when stretched, so dE/d ln V is −0.64 eV and dE/dP is 23.6 meV per GPa.", "The least direct gap changes by +12 meV when squeezed and by −12 meV when stretched, so its dE/d ln V is −0.59 eV and its dE/dP is 21.8 meV per GPa.", "A slope of under 1 eV in the volume is within the method's error, so even its sign is unsure."]}, "run_times": {"this_property": ["r²SCAN+rVV10 relaxation in a fixed cell, 7 runs (8 atoms, 140 k-points): from 12 s (1 step) to 25 s (4 steps) on 16 vCPUs (Intel Xeon), summing to 2.1 min.", "r²SCAN+rVV10 single point with band energies, 3 runs (8 atoms, bands at 63 k-points): from 9 s (36 k-points) to 12 s (32 k-points) on 16 vCPUs (Intel Xeon), summing to 30 s.", "Together these used 41 vCPU-minutes."]}}